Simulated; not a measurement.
{"property": "binding energies and charge levels of a defect pair", "host": "monoclinic ZrO₂", "formula": "ZrO2", "space_group": "P2_1/c", "defect": "La on a site of Zr next to Ta on a site of Zr", "symbol": "La_Zr–Ta_Zr", "method": "The defects' values and the gaps are calculated by DFT, and not measured. The main ones are the hybrid HSE06's, with PBE0's and r²SCAN's beside them where those were obtained. The program is the DFT code, a plane-wave PAW code, at 420 eV, with one mean-value k-point in each supercell. In every functional the cell is held at r²SCAN's lattice, and the host's sites and the distances between them are r²SCAN's. At each charge r²SCAN relaxed many starts in the small cell (sites, bonds made or broken, spins and random moves), and the best of those in the main cell. HSE06 then relaxed the best few at the charges that might be stable, with further starts where a carrier might settle on one atom. PBE0, whose gap is wider, relaxed HSE06's lowest states again. Charged cells have Kumagai and Oba's correction (Phys. Rev. B 89, 195205), by our own code, with the static permittivity. Band edges are the perfect crystal's in the same functional, a hybrid's from a coarse mesh plus r²SCAN's change to a fine one, and they aren't shifted to the measured gap. As a check of the size, r²SCAN's lowest structures were relaxed again in the large cell. There is no spin–orbit coupling, dispersion term or vibrational energy. Each run's spin is collinear and fixed. Open shells with no net spin were tried only on dangling bonds in a covalent crystal, or where some moments had turned over by themselves. Holes on separate anions were mostly tried only with parallel spins, so their net spin is undecided.", "known_error": "Against 60 measured levels of pairs, most of them in Si and none a deep one in an oxide, this method's HSE06 missed by 0.09 eV on average and by at most 0.42, so close levels or spins may be in the wrong order, and 14 of the 60 came out metastable or at or beyond a band's edge. Against 18 measured binding energies HSE06 missed by 0.21 eV on average and by at most 0.74, nearly always binding too strongly. Other functionals' values weren't checked against measurements. Levels in wide-gap oxides and nitrides are probably less sure, since they move with the share of exact exchange. The large cell moved about 95% of r²SCAN's levels and bindings by 0.09 eV or less, though it tends to move a layered host's further. Searching 61 defects again, with three times the random moves, found a lower state in HSE06 for 5 of them, by 0.2 to 0.5 eV, and at 7 of 183 stable charges.", "definitions": "The two parts are nearest neighbours of their kinds of site, and an interstitial lies beside its partner or on an atom beside it. A binding energy is the separate parts' energy less the pair's, so it's positive where they attract. At a fixed charge the parts share it in the cheapest way that their counted states allow, which may leave a hole (h⁺) or an electron (e⁻) to the crystal. At a given Fermi level each has its own stable charge, and electrons come and go at that level. A neutral defect is the lowest of its neutral state and its charged ones with their carriers given to the crystal, at the band's edge or self-trapped. Each charge has the lowest sites, shape and spin that were found for it, so a level may join states on unlike sites. Levels are thermodynamic. Stable charges, structures and unlabelled values are HSE06's. A level at or just beyond an edge is of a localised state, and may lie inside the real gap, above all where HSE06's is too narrow. Another functional's values are for the same charges, from its own valence band, and may lie outside its own gap. They're left out where no such state was obtained in it, or its lowest isn't counted. A state isn't counted if a carrier has over 30% of its weight spread on the far half of the atoms, so shallow, hydrogen-like levels are missing, and such a donor or acceptor shows as charged across the gap. Nor is one in which the host breaks down at an extreme charge, by joining its anions with more holes than the parts bring or by further atoms leaving their sites, though most that have a milder charge's shape do count, as do most pairs with v_O at +2. Such states weren't searched in full. A state's energy is its cell's less the perfect cell's, with its electrons exchanged at the valence band's top and no reservoir for its atoms. Its nearest atoms are in Å from its middle. An atom's moment is the spin in its share of the cell, which can be a neighbour's dangling bond's. A small v is a vacancy.", "notes_with_values_in_HSE06_unless_they_name_another_method": ["Some of these results are doubtful; see the notes after them."], "band_gap_eV": {"HSE06": 5.21, "PBE0": 5.97, "r2SCAN": 4.16}, "binding_energies": {"at_fixed_charge": [{"reaction": "La_Zr(+1) + Ta_Zr(+1) → La_Zr–Ta_Zr(+2)", "binding_eV": {"HSE06": 0.08, "PBE0": 0.08, "r2SCAN": -0.02, "r2SCAN_in_the_large_cell": -0.04}}, {"reaction": "La_Zr(0) + Ta_Zr(+1) → La_Zr–Ta_Zr(+1)", "binding_eV": {"HSE06": 0.13, "PBE0": 0.13, "r2SCAN": 0.08, "r2SCAN_in_the_large_cell": 0.06}}, {"reaction": "La_Zr(-1) + Ta_Zr(+1) → La_Zr–Ta_Zr(0)", "binding_eV": {"HSE06": 0.29, "PBE0": 0.29, "r2SCAN": 0.28, "r2SCAN_in_the_large_cell": 0.29}}, {"reaction": "La_Zr(-1) + Ta_Zr(0) → La_Zr–Ta_Zr(-1)", "binding_eV": {"HSE06": 0.13, "PBE0": 0.13, "r2SCAN": 0.15, "r2SCAN_in_the_large_cell": 0.15}}], "by_fermi_level_in_HSE06": [{"fermi_level": "the host's own trapped hole's", "reaction": "La_Zr(+2) + Ta_Zr(+1) + e⁻ → La_Zr–Ta_Zr(+2)", "doubt": "Undecided, since in HSE06 it would move by -0.7 eV with the rearranged states that aren't counted.", "binding_eV": {"HSE06": -0.02}}, {"fermi_level": "mid-gap", "reaction": "La_Zr(-1) + Ta_Zr(+1) → La_Zr–Ta_Zr(0)", "binding_eV": {"HSE06": 0.29}}, {"fermi_level": "the conduction band's bottom", "reaction": "La_Zr(-1) + Ta_Zr(0) → La_Zr–Ta_Zr(-1)", "binding_eV": {"HSE06": 0.13}}], "between_neutral_defects_in_HSE06": {"binding_eV": {"HSE06": 4.12}, "with_their_carriers_in_the_crystal": []}, "further_apart_in_r2SCAN": {"charge": 0, "about": "Some pairings beyond nearest neighbours, on the nearest pair's kinds of site, each relaxed once at its spin, with no search. A negative energy means that it's bound more strongly.", "pairings": [{"sites_apart_Å": 4.56, "energy_above_the_nearest_pair_eV": {"r2SCAN": 0.18}}]}}, "stable_charges_in_HSE06": [2, 1, 0, -1], "charge_transition_levels": [{"transition": "(+2/+1)", "above_valence_band_eV": {"HSE06": 0.31, "PBE0": 0.69, "r2SCAN": -0.22, "r2SCAN_in_the_large_cell": -0.22}, "below_conduction_band_in_HSE06_eV": 4.9}, {"transition": "(+1/0)", "above_valence_band_eV": {"HSE06": 0.58, "PBE0": 0.96, "r2SCAN": -0.05, "r2SCAN_in_the_large_cell": -0.05}, "below_conduction_band_in_HSE06_eV": 4.63}, {"transition": "(0/-1)", "above_valence_band_eV": {"HSE06": 4.72, "PBE0": 5.12, "r2SCAN": 4.0, "r2SCAN_in_the_large_cell": 4.0}, "below_conduction_band_in_HSE06_eV": 0.49}], "parts_alone": {"La_Zr": {"stable_charges_in_HSE06": [2, 1, 0, -1], "charge_transition_levels": [{"transition": "(+2/+1)", "above_valence_band_eV": {"HSE06": 0.28, "PBE0": 0.66}, "below_conduction_band_in_HSE06_eV": 4.93}, {"transition": "(+1/0)", "above_valence_band_eV": {"HSE06": 0.36, "PBE0": 0.74, "r2SCAN": -0.12, "r2SCAN_in_the_large_cell": -0.11}, "below_conduction_band_in_HSE06_eV": 4.85}, {"transition": "(0/-1)", "above_valence_band_eV": {"HSE06": 0.73, "PBE0": 1.11, "r2SCAN": 0.16, "r2SCAN_in_the_large_cell": 0.18}, "below_conduction_band_in_HSE06_eV": 4.47}]}, "Ta_Zr": {"stable_charges_in_HSE06": [1, 0], "charge_transition_levels": [{"transition": "(+1/0)", "above_valence_band_eV": {"HSE06": 4.57, "PBE0": 4.96, "r2SCAN": 3.87, "r2SCAN_in_the_large_cell": 3.87}, "below_conduction_band_in_HSE06_eV": 0.64}]}}, "states": [{"method": "HSE06", "charge": 2, "stable_for_fermi_levels_eV": [0.0, 0.31], "net_spin_μB": 2, "structure": "One La lies on a 7-fold site of Zr, with 8 O at 2.24 to 3.26 Å. One Ta lies on a 7-fold site of Zr, with 7 O at 1.90 to 2.34 Å. Those two atoms are 3.41 Å apart. Its largest moments, in μB, are 0.82 on O, 0.58 on O and 0.37 on O.", "energy_eV": {"HSE06": -7812.885}, "of_which_Kumagai_Oba_correction_eV": 0.399, "nearest_atoms": ["La 1.17 -0.13 1.24", "Ta -1.17 0.13 -1.24", "O 0.38 -0.93 -0.92", "O 0.02 1.57 -1.78", "O -1.83 -1.31 -2.47", "O -0.93 0.87 0.61", "O -2.23 1.15 -2.74", "O -2.81 1.09 -0.29", "O 0.08 -1.97 1.92", "O -2.25 -1.45 0.12", "O 2.25 1.35 2.74", "O 2.87 -1.44 0.08", "O 2.52 1.40 -0.11", "O 2.47 -1.41 2.88", "O 4.52 1.52 3.44"], "next_state_found": {"method": "HSE06", "higher_by_eV": {"HSE06": 0.08}, "net_spin_μB": 2, "structure": "One La lies on a 7-fold site of Zr, with 7 O at 2.31 to 2.44 Å. One Ta lies on a 7-fold site of Zr, with 7 O at 1.90 to 2.35 Å. Those two atoms are 3.40 Å apart. Its largest moments, in μB, are 0.56 on O, 0.53 on O, 0.43 on O and 0.39 on O."}}, {"method": "HSE06", "charge": 1, "stable_for_fermi_levels_eV": [0.31, 0.58], "net_spin_μB": 1, "structure": "One La lies on a 7-fold site of Zr, with 7 O at 2.24 to 2.46 Å. One Ta lies on a 7-fold site of Zr, with 7 O at 1.90 to 2.33 Å. Those two atoms are 3.40 Å apart. Its largest moments, in μB, are 0.56 on O and 0.39 on O.", "energy_eV": {"HSE06": -7812.58}, "of_which_Kumagai_Oba_correction_eV": 0.14, "nearest_atoms": ["La 1.17 -0.14 1.22", "Ta -1.17 0.14 -1.22", "O 0.38 -0.92 -0.93", "O 0.01 1.58 -1.76", "O -1.83 -1.29 -2.45", "O -0.92 0.88 0.64", "O -2.23 1.17 -2.72", "O -2.80 1.11 -0.26", "O 0.09 -1.97 1.94", "O 2.14 1.36 2.70", "O -2.24 -1.43 0.13", "O 2.88 -1.44 0.08", "O 2.52 1.40 -0.11", "O 2.50 -1.38 2.89"], "next_state_found": {"method": "HSE06", "higher_by_eV": {"HSE06": 0.05}, "net_spin_μB": 1, "structure": "One La lies on a 7-fold site of Zr, with 7 O at 2.25 to 2.47 Å. One Ta lies on a 7-fold site of Zr, with 7 O at 1.95 to 2.19 Å. Those two atoms are 3.61 Å apart. Its largest moments, in μB, are 0.49 on O and 0.46 on O."}}, {"method": "HSE06", "charge": 0, "stable_for_fermi_levels_eV": [0.58, 4.72], "net_spin_μB": 0, "structure": "One La lies on a 7-fold site of Zr, with 7 O at 2.26 to 2.45 Å. One Ta lies on a 7-fold site of Zr, with 7 O at 1.94 to 2.27 Å. Those two atoms are 3.40 Å apart.", "energy_eV": {"HSE06": -7812.002}, "of_which_Kumagai_Oba_correction_eV": 0, "nearest_atoms": ["La 1.23 -0.19 1.16", "Ta -1.23 0.19 -1.16", "O 0.34 -0.93 -0.99", "O -0.03 1.60 -1.81", "O -0.70 0.86 0.63", "O -1.89 -1.27 -2.47", "O -2.28 1.17 -2.73", "O -2.87 1.23 -0.24", "O 0.06 -1.99 1.88", "O -2.28 -1.38 0.09", "O 2.10 1.36 2.65", "O 2.90 -1.48 0.00", "O 2.51 1.40 -0.18", "O 2.49 -1.41 2.87"], "next_state_found": {"method": "HSE06", "higher_by_eV": {"HSE06": 0.09}, "net_spin_μB": 0, "structure": "One La lies on a 7-fold site of Zr, with 7 O at 2.25 to 2.49 Å. One Ta lies on a 7-fold site of Zr, with 7 O at 1.93 to 2.26 Å. Those two atoms are 4.07 Å apart."}}, {"method": "HSE06", "charge": -1, "stable_for_fermi_levels_eV": [4.72, 5.21], "net_spin_μB": 1, "structure": "One La lies on a 7-fold site of Zr, with 7 O at 2.27 to 2.46 Å. One Ta lies on a 7-fold site of Zr, with 7 O at 1.99 to 2.25 Å. Those two atoms are 3.39 Å apart. Its largest moments, in μB, are 0.63 on Ta.", "energy_eV": {"HSE06": -7807.279}, "of_which_Kumagai_Oba_correction_eV": 0.01, "nearest_atoms": ["La 1.25 -0.18 1.13", "Ta -1.25 0.18 -1.13", "O -0.74 0.80 0.69", "O 0.41 -0.98 -0.99", "O 0.00 1.65 -1.83", "O -1.83 -1.32 -2.53", "O -2.29 1.19 -2.74", "O -2.92 1.29 -0.16", "O -2.29 -1.39 0.09", "O 0.08 -1.98 1.88", "O 2.12 1.36 2.64", "O 2.95 -1.46 0.01", "O 2.53 1.41 -0.19", "O 2.50 -1.39 2.86"], "next_state_found": {"method": "HSE06", "higher_by_eV": {"HSE06": 0.03}, "net_spin_μB": 1, "structure": "One La lies on a 7-fold site of Zr, with 7 O at 2.27 to 2.45 Å. One Ta lies on a 7-fold site of Zr, with 7 O at 1.94 to 2.32 Å. Those two atoms are 3.92 Å apart. Its largest moments, in μB, are 0.62 on Ta."}}, {"method": "HSE06", "charge": -2, "stable_for_fermi_levels_eV": null, "net_spin_μB": 0, "structure": "One La lies on a 7-fold site of Zr, with 7 O at 2.26 to 2.46 Å. One Ta lies on a 7-fold site of Zr, with 7 O at 1.97 to 2.33 Å. Those two atoms are 3.97 Å apart.", "energy_eV": {"HSE06": -7801.922}, "of_which_Kumagai_Oba_correction_eV": 0.123}], "search": {"charges_tried": [-4, -3, -2, -1, 0, 1, 2, 3], "r2SCAN_relaxations_in_the_small_cell": 445, "r2SCAN_relaxations_in_the_main_cell": 49, "HSE06_relaxations": 24}, "host_crystal": {"lattice": "relaxed in r²SCAN", "primitive_cell_Å": ["5.1540 0.0000 -0.0098", "0.0000 5.2256 0.0000", "-0.8618 0.0000 5.2606"], "atoms_Å": ["Zr 0.9036 0.2201 1.5249", "Zr 3.3885 5.0055 3.7259", "Zr 3.8195 2.8328 1.0956", "Zr 0.4727 2.3927 4.1552", "O -0.1904 3.8812 2.7459", "O 4.4826 1.3444 2.5049", "O 4.0516 1.2684 5.1352", "O 0.2405 3.9572 0.1156", "O 1.6574 0.8734 3.4432", "O 2.6348 4.3522 1.8076", "O 2.2039 3.4861 4.4379", "O 2.0883 1.7394 0.8129"], "static_permittivity_in_r2SCAN_xx_yy_zz": [22.5, 21.0, 16.8], "supercells": {"small": {"atoms": 72, "nearest_image_Å": 9.6}, "main": {"atoms": 144, "nearest_image_Å": 12.5, "matrix": [[-1, -2, -1], [1, -2, 1], [-2, 1, 1]], "k_point": [0.23, -0.23, 0.208]}, "large": {"atoms": 288, "nearest_image_Å": 16}}}, "notes_on_the_results": {"notes_with_values_in_HSE06_unless_they_name_another_method": ["La_Zr–Ta_Zr(+2) has a state in which atoms of the host have joined or left their sites to take the further holes, which isn't counted. It would lie under the less positive charges for a Fermi level below 0.87 eV. The state that is given lies 0.86 eV above it.", "La_Zr–Ta_Zr(+3) has a state in which atoms of the host have joined or left their sites to take the further holes, which isn't counted. It would lie under the less positive charges for a Fermi level below 0.64 eV.", "La_Zr(+1) has a state in which atoms of the host have joined or left their sites to take the further holes, which isn't counted. It would lie under the less positive charges for a Fermi level below 1.02 eV. The state that is given lies 0.96 eV above it.", "La_Zr(+2) has a state in which atoms of the host have joined or left their sites to take the further holes, which isn't counted. It would lie under the less positive charges for a Fermi level below 0.73 eV. The state that is given lies 0.82 eV above it.", "Ta_Zr(+3) has a state in which atoms of the host have joined or left their sites to take the further holes, which isn't counted. It would lie under the less positive charges for a Fermi level below 0.52 eV.", "In HSE06 the host traps a hole by itself, 0.17 eV from the band's edge, so a further one that a defect holds no more than 0.05 eV deeper isn't counted."]}, "run_times": ["search of many r²SCAN relaxations, four at a time, in the small cell, 11 runs (72 atoms): 732 to 1,971 s each on 16 vCPUs (AMD EPYC).", "r²SCAN relaxation, in the main cell, 51 runs: 39 to 499 s each on 8 vCPUs (AMD EPYC).", "HSE06 band edges, in the primitive cell (12 atoms): 15 s on 32 vCPUs (AMD EPYC).", "r²SCAN band edges, in the primitive cell, 2 runs (12 atoms): 4 to 33 s each on 32 vCPUs (AMD EPYC).", "HSE06 relaxation, in the main cell, 25 runs: 7 to 31 s each on one H100.", "r²SCAN relaxation, in the large cell, 6 runs: 4 to 12 s each on one H100.", "PBE0 relaxation, in the main cell, 6 runs: 6 to 10 s each on one H100.", "PBE0 band edges, in the primitive cell (12 atoms): 13 s on 32 vCPUs (AMD EPYC)."]}